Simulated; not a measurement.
{"series": "dissociative adsorption, as the site changes (reaction: Si₃H₈(g) → SiH(SiH₃)₂* + H*; crystal: Ge; face: (001)-2×1; cover of the other sites: none; site's atoms: Ge and Sn)", "what_changes": "the site", "about": "These values are gathered from the members' own records, and the series may have further members that aren't given here. A pair of members is compared in the methods that have both. The methods disagree on it if two put it in opposite orders, each by more than any stated margin, and it's otherwise too close to tell if one is within that margin. Signs are counted likewise. A percentage is null where the mean size is within the margin. Agreement between methods doesn't show that they're right.", "quantities": [{"quantity": "the adsorption energy, in eV", "methods_and_checks": ["Plane-wave PAW DFT on slabs in the DFT code, with no zero-point terms. A learned potential proposed the structures, r²SCAN+rVV10 converged them, and any other method is a single point on those. This sort of step missed our check against measurements. Against 3 measured activation energies of hydrides' and HCl's sticking on Si(001) and Ge(001), with zero-point terms added and the lowest of our mechanisms for each, r²SCAN+rVV10 was off by 0.33 eV on average (98% of their mean size), and too low in each. On the same structures the error was 0.26 eV (77%) in HSE06-D3(BJ), 0.21 eV (62%) in rev-vdW-DF2, 0.19 eV (57%) in RPBE. An apparent activation energy of sticking is only a rough measure of the saddle's energy from the gas. RPBE has no dispersion term, so can put a state that dispersion binds, as it does a large adsorbed molecule, far too high. The methods' agreement is therefore also counted without it."], "members": [{"member": "at neighbouring atoms of two dimers in one row (bare Ge and bare Sn)", "note": "Its own record lists a doubt.", "r²SCAN+rVV10": -0.73, "HSE06-D3(BJ)": -1.06, "rev-vdW-DF2": -0.61, "RPBE": 0.51}, {"member": "at the two atoms of one dimer (bare Ge and bare Sn)", "note": "Its own record lists a doubt.", "r²SCAN+rVV10": -0.71, "HSE06-D3(BJ)": -0.94, "rev-vdW-DF2": -0.62, "RPBE": 0.27}], "agreement": {"margin": 0.03, "all methods but RPBE": {"on_each_member's_sign": {"agree": 2, "disagree": 0}, "on_each_pair's_order": {"agree": 0, "disagree": 0, "too_close_to_tell": 1}}, "all methods": {"on_each_member's_sign": {"agree": 0, "disagree": 2}, "on_each_pair's_order": {"agree": 0, "disagree": 1}}, "HSE06-D3(BJ) against r²SCAN+rVV10": {"on_each_member's_sign": {"agree": 2, "disagree": 0}, "on_each_pair's_order": {"agree": 0, "disagree": 0, "too_close_to_tell": 1}, "mean_difference": -0.28, "mean_absolute_difference_as_percent_of_the_mean_size": 38.9, "mean_absolute_difference_in_changes_between_members_as_percent_of_their_mean_size": null}, "rev-vdW-DF2 against r²SCAN+rVV10": {"on_each_member's_sign": {"agree": 2, "disagree": 0}, "on_each_pair's_order": {"agree": 0, "disagree": 0, "too_close_to_tell": 1}, "mean_difference": 0.105, "mean_absolute_difference_as_percent_of_the_mean_size": 14.6, "mean_absolute_difference_in_changes_between_members_as_percent_of_their_mean_size": null}, "RPBE against r²SCAN+rVV10": {"on_each_member's_sign": {"agree": 0, "disagree": 2}, "on_each_pair's_order": {"agree": 0, "disagree": 0, "too_close_to_tell": 1}, "mean_difference": 1.11, "mean_absolute_difference_as_percent_of_the_mean_size": 154.2, "mean_absolute_difference_in_changes_between_members_as_percent_of_their_mean_size": null}}}, {"quantity": "the reaction energy, in eV", "methods_and_checks": ["Plane-wave PAW DFT on slabs in the DFT code, with no zero-point terms. A learned potential proposed the structures, r²SCAN+rVV10 converged them, and any other method is a single point on those. This sort of step missed our check against measurements. Against 3 measured activation energies of hydrides' and HCl's sticking on Si(001) and Ge(001), with zero-point terms added and the lowest of our mechanisms for each, r²SCAN+rVV10 was off by 0.33 eV on average (98% of their mean size), and too low in each. On the same structures the error was 0.26 eV (77%) in HSE06-D3(BJ), 0.21 eV (62%) in rev-vdW-DF2, 0.19 eV (57%) in RPBE. An apparent activation energy of sticking is only a rough measure of the saddle's energy from the gas. RPBE has no dispersion term, so can put a state that dispersion binds, as it does a large adsorbed molecule, far too high. The methods' agreement is therefore also counted without it."], "members": [{"member": "at neighbouring atoms of two dimers in one row (bare Ge and bare Sn)", "note": "Its own record lists a doubt.", "r²SCAN+rVV10": -1.5, "HSE06-D3(BJ)": -1.72, "rev-vdW-DF2": -1.14, "RPBE": -0.2}, {"member": "at the two atoms of one dimer (bare Ge and bare Sn)", "note": "Its own record lists a doubt.", "r²SCAN+rVV10": -1.76, "HSE06-D3(BJ)": -2.04, "rev-vdW-DF2": -1.36, "RPBE": -0.4}], "agreement": {"margin": 0.03, "all methods but RPBE": {"on_each_member's_sign": {"agree": 2, "disagree": 0}, "on_each_pair's_order": {"agree": 1, "disagree": 0}}, "all methods": {"on_each_member's_sign": {"agree": 2, "disagree": 0}, "on_each_pair's_order": {"agree": 1, "disagree": 0}}, "HSE06-D3(BJ) against r²SCAN+rVV10": {"on_each_member's_sign": {"agree": 2, "disagree": 0}, "on_each_pair's_order": {"agree": 1, "disagree": 0}, "mean_difference": -0.25, "mean_absolute_difference_as_percent_of_the_mean_size": 15.3, "mean_absolute_difference_in_changes_between_members_as_percent_of_their_mean_size": 23.1}, "rev-vdW-DF2 against r²SCAN+rVV10": {"on_each_member's_sign": {"agree": 2, "disagree": 0}, "on_each_pair's_order": {"agree": 1, "disagree": 0}, "mean_difference": 0.38, "mean_absolute_difference_as_percent_of_the_mean_size": 23.3, "mean_absolute_difference_in_changes_between_members_as_percent_of_their_mean_size": 15.4}, "RPBE against r²SCAN+rVV10": {"on_each_member's_sign": {"agree": 2, "disagree": 0}, "on_each_pair's_order": {"agree": 1, "disagree": 0}, "mean_difference": 1.33, "mean_absolute_difference_as_percent_of_the_mean_size": 81.6, "mean_absolute_difference_in_changes_between_members_as_percent_of_their_mean_size": 23.1}}}]}